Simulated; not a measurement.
{"formula": "Sc4PdPt5", "space_group": "C2/m", "property": "electric field gradients and quadrupole couplings", "method": {"name": "r²SCAN", "program": "our DFT code", "known_error": "These runs use's own PAW data, which differ from the ground state's."}, "notes": ["The gradients are for atoms at rest. Vzz is the tensor's principal value of largest size. A coupling is the size of eQVzz/h, for the isotope's tabulated quadrupole moment Q (Stone, IAEA, INDC(NDS)-0833, 2021). A site's number counts its element's sites in the structure's order.", "Spin–orbit coupling is left out, which can move the gradients at and beside Pt. In our tests it moved some heavy elements' by next to nothing, and Bi's in Bi₂Se₃ by over half."], "caution": "Some of these results are doubtful; see the notes after them.", "structure": {"cell": {"a": 15.156, "b": 4.383, "c": 5.396, "beta": 99.54}, "sites": [["Sc", "4i", 0.1733, 0, 0.3295], ["Sc", "4i", 0.3886, 0, 0.2095], ["Pd", "2a", 0, 0, 0], ["Pt", "2c", 0, 0, 0.5], ["Pt", "4i", 0.2339, 0, 0.8358], ["Pt", "4i", 0.4318, 0, 0.7277]], "relaxed_in": "r²SCAN", "starting_structure": "a calculated one from the Alexandria database"}, "values": {"sites": {"Sc1": {"Vzz_1e21_V_per_m2": 1.88, "asymmetry": 0.41, "isotope": "45Sc", "quadrupole_coupling_size_MHz": 9.99, "highest_NQR_line_MHz": 2.1}, "Sc2": {"Vzz_1e21_V_per_m2": -2.22, "asymmetry": 0.88, "isotope": "45Sc", "quadrupole_coupling_size_MHz": 11.8, "highest_NQR_line_MHz": 2.32}, "Pd": {"Vzz_1e21_V_per_m2": 7.62, "asymmetry": 0.71, "isotope": "105Pd", "quadrupole_coupling_size_MHz": 122, "highest_NQR_line_MHz": 33.7}, "Pt1": {"Vzz_1e21_V_per_m2": 20.9, "asymmetry": 0.44, "Vzz_axis": "at 74° to its shortest bond (to Pd)"}, "Pt2": {"Vzz_1e21_V_per_m2": -12.0, "asymmetry": 0.79, "Vzz_axis": "along b"}, "Pt3": {"Vzz_1e21_V_per_m2": -24.1, "asymmetry": 0.27, "Vzz_axis": "along b"}}}, "ground_state": {"method": "r²SCAN", "program": "our DFT code", "energy_above_hull_meV_per_atom": 38, "magnetic_order": "none"}, "notes_on_the_results": {"notes": ["By Löwdin's projections in our DFT code, Pt1's d orbitals hold 9.07 electrons, and dxy + dx²−y² − (dxz + dyz)/2 − dz² is −0.10, with z along the axis of Vzz; Pt2's d orbitals hold 9.10 electrons, and dxy + dx²−y² − (dxz + dyz)/2 − dz² is +0.04, with z along the axis of Vzz; Pt3's d orbitals hold 9.05 electrons, and dxy + dx²−y² − (dxz + dyz)/2 − dz² is +0.04, with z along the axis of Vzz. These counts move charge from anions to cations, so they compare only between sites with like neighbours, and to about 0.03 electron. A positive imbalance makes Vzz more positive, but uneven p orbitals, which aren't counted, often outweigh it.", "The gradient at Pd, Pt1, Pt2 and Pt3 is what is left of large parts that cancel. In our repeats of gradients over 0.3 × 10²¹ V/m² that passed our other checks, our DFT code's and VASP's sizes differed by over a quarter at 3 of 36 sites of Pd.", "At Sc1, Sc2 and Pd, a coarser mesh of k-points may change the gradient by up to a quarter, or by 0.04 × 10²¹ V/m² where it is small.", "We haven't compared a gradient at Pt1, Pt2 and Pt3 with measurement, so the known error doesn't cover it.", "Where the asymmetry is near 1, Vzz's sign and axis say little."]}, "run_times": {"this_property": ["Our DFT code, r²SCAN single point with electric field gradients (10 atoms, 2,304 k-points): 1.9 min on 16 vCPUs (Intel Xeon).", "Our DFT code, r²SCAN single point with electric field gradients on a coarser k-mesh as a check (10 atoms, 1,152 k-points): 76 s on 4 vCPUs (Intel Xeon).", "Our DFT code, r²SCAN single point (10 atoms, 576 k-points): 20 s on 16 vCPUs (AMD EPYC).", "Together these used 42 vCPU-minutes."]}}